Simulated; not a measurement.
{"formula": "Ca3Ni2In5", "space_group": "P4/mbm", "property": "Bader charges", "method": {"name": "r²SCAN, with Bader's analysis of the density", "program": "our DFT code", "known_error": "In our tests on over 100 crystals, our DFT code's and VASP's mean charges of an element differed by 0.01 e in the median, and by about 0.3 e at most, in perchlorates, where our DFT code's match a calculation with all the electrons."}, "notes": ["Sites are numbered by element in the order of the structure's list, and are given only where an element's atoms differ by 0.05 e or more.", "A Bader charge is not an oxidation state: in a salt it's usually smaller, and in an alloy it also counts how the atoms share the space.", "Our own script averages the atoms' charges, and gives any maximum of the density on a bond between two like atoms of a non-metal or metalloid to those atoms.", "Electrons between the atoms, as in an electride, count as an atom's unless the density has a maximum there."], "values": {"mean_charges_e": {"Ca": 1.34, "Ni": -0.72, "In": -0.52}, "charges_of_unlike_sites_e": {"Ca1": 1.3, "Ca2": 1.36, "In1": -0.19, "In2": -0.6}, "mean_basin_volumes_Å3": {"Ca": 14.7, "Ni": 18.6, "In": 28.9}}, "structure": {"cell": {"a": 10.421, "c": 4.156}, "sites": [["Ca", "2a", 0, 0, 0], ["Ca", "4g", 0.1771, 0.6771, 0], ["Ni", "4g", 0.3826, 0.8826, 0], ["In", "2c", 0, 0.5, 0.5], ["In", "8j", 0.0682, 0.2215, 0.5]], "relaxed_in": "r²SCAN", "starting_structure": "a calculated one from the Alexandria database"}, "ground_state": {"method": "r²SCAN", "program": "our DFT code", "energy_above_hull_meV_per_atom": 28, "magnetic_order": "none"}, "run_times": {"this_property": ["Our DFT code, r²SCAN single point with Bader charges (20 atoms, 192 k-points): 31 s on 16 vCPUs (Intel Xeon)."]}}